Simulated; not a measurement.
{"formula": "ScNi2Sn", "space_group": "Fm-3m", "property": "surface energy and work function", "of": {"face": "(1 1 1)", "termination": "half a plane of Sc, with Ni at 0.90 Å beneath it as cut"}, "method": {"name": "r²SCAN on a slab", "program": "dft", "known_error": "In our r²SCAN tests, work functions were 0.2 eV too low on average and up to 0.7 (37 faces of 16 crystals), and five elements' mean surface energies within 21% of measurement; compounds' are untested."}, "notes": ["The slab has no spin, so any moment that Ni would take up at the face is left out.", "The surface stress is rough: in our test on one face of a metal, it went from 0.8 to 1.9 N/m with the mesh and the thickness.", "The cut leaves half of one plane on each side, and a face that ends in a whole plane can have very different values.", "The cut breaks 24.0 Sc–Ni (2.69 Å), 18.0 Ni–Ni (3.10 Å), 18.0 Sc–Sn (3.10 Å) and 12.0 Ni–Sn (2.69 Å) bonds per nm², for the two new faces together.", "The slab is bare and stoichiometric. A learned potential (PET-OMat) chose its cut and starting positions, from which r²SCAN relaxed it. A reconstruction may have been missed, and no other thickness was tried.", "The values leave out spin–orbit coupling."], "caution": "Some of these results are doubtful; see the notes after them.", "structure": {"cell": {"a": 6.21}, "sites": [["Sc", "4a", 0, 0, 0], ["Ni", "8c", 0.25, 0.25, 0.25], ["Sn", "4b", 0.5, 0.5, 0.5]], "relaxed_in": "r²SCAN", "starting_structure": "a measured one from the Crystallography Open Database", "slab": {"atoms": 32, "thickness_A": 14.3, "surface_cell": {"a": 4.39, "b": 7.61, "gamma": 90.0}}}, "values": {"surface_energy_J_per_m2": 1.75, "work_function_eV": 2.93, "tensile_surface_stress_averaged_over_directions_N_per_m": 2.3, "outer_atoms_move_out_from_slab_middle_A": {"Sc": -0.14}}, "ground_state": {"method": "r²SCAN", "program": "dft", "energy_above_hull_meV_per_atom": 5, "magnetic_order": "none"}, "notes_on_the_results": {"notes": ["Relaxing moves Ni atoms by up to 1.2 Å, so the values are of a face that has rearranged, and may no longer end as it was cut.", "Another cut of this face gives 1.6 J/m², as the mean of its two sides."]}, "run_times": {"this_property": ["The learned potential PET-OMat, first guess at the structure, which DFT may not use (4 atoms): 7 s on 4 vCPUs (AMD EPYC).", "The learned potential PET-OMat, screening and relaxations of candidate slabs, 3 runs (at most 112 atoms): from 20 s (1 face) to 63 s (8 faces) on 16 vCPUs (Intel Xeon), summing to 1.8 min.", "r²SCAN relaxation in a fixed cell, 5 runs (cell with vacuum): from 16 s (20 atoms, 81 k-points, 3 steps) to 94 s (32 atoms, 45 k-points, 10 steps) on 16 vCPUs (AMD EPYC), summing to 3.5 min.", "r²SCAN single point, 6 runs: from 23 s (20 atoms, 169 k-points, cell with vacuum) to 67 s (40 atoms, 91 k-points, cell with vacuum) on 16 vCPUs (AMD EPYC), summing to 4.1 min.", "r²SCAN single point, 4 runs: from 34 s (4 atoms, 3,211 k-points) to 63 s (4 atoms, 3,510 k-points) on 4 vCPUs (AMD EPYC), summing to 3.3 min.", "Together these used 2.7 vCPU-hours.", "These runs were for 5 cuts of its faces together."]}}